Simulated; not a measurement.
{"formula": "BaY3Ru", "space_group": "P6_3/mmc", "property": "electric field gradients and quadrupole couplings", "method": {"name": "r²SCAN", "program": "dft", "known_error": "In our tests on 74 crystals, none a known magnet or with a U, 83 quadrupole couplings lay typically 10% from the measured ones, but small ones can be far off, and in four salts with nearly degenerate d orbitals Fe's Mössbauer splittings were mostly 1.6 to 3 times too large."}, "notes": ["The gradients are for atoms at rest. Vzz is the tensor's principal value of largest size. A coupling is the size of eQVzz/h, for the isotope's tabulated quadrupole moment Q (Stone, IAEA, INDC(NDS)-0833, 2021).", "The gradients are those of the magnetic state, whose order, uneven filling of the orbitals or slight distortion can give a site a gradient or an asymmetry that the structure's symmetry forbids. Where it makes a site's atoms differ, the largest is given. An NQR line leaves out the hyperfine field of that order, which would split it."], "caution": "Some of these results are doubtful; see the notes after them.", "structure": {"cell": {"a": 7.899, "c": 6.282}, "sites": [["Ba", "2c", "1/3", "2/3", 0.25], ["Y", "6h", 0.8365, 0.673, 0.25], ["Ru", "2a", 0, 0, 0]], "relaxed_in": "r²SCAN", "starting_structure": "a calculated one from the Alexandria database"}, "values": {"sites": {"Ba": {"Vzz_1e21_V_per_m2": 0.36, "asymmetry": 0.0, "Vzz_axis": "along c", "isotope": "137Ba", "quadrupole_coupling_size_MHz": 2.05, "highest_NQR_line_MHz": 1.02}, "Y": {"Vzz_1e21_V_per_m2": -5.86, "asymmetry": 0.49}, "Ru": {"Vzz_1e21_V_per_m2": -7.72, "asymmetry": 0.0, "isotope": "101Ru", "quadrupole_coupling_size_MHz": 85.8, "highest_NQR_line_MHz": 25.8}}}, "ground_state": {"method": "r²SCAN", "program": "dft", "energy_above_hull_meV_per_atom": 58, "magnetic_order": "ferromagnetic", "kind_of_order_is_decided_in_this_method": false}, "notes_on_the_results": {"notes": ["At Y and Ru, a coarser mesh of k-points may change the gradient by up to a quarter, or by 0.04 × 10²¹ V/m² where it is small.", "The remaining notes are on the crystal's structure and ground state.", "The magnetic order is undecided, since a rougher run with opposed spins, which are slight within the atomic spheres, ended near or below parallel spins and wasn't followed up. DFT often gives a metal weak moments that the real one lacks, so this one's may not be real."]}, "run_times": {"this_property": ["r²SCAN single point with electric field gradients, 2 runs (10 atoms, spin-polarised): 62 s (640 k-points) and 1.9 min (1,573 k-points) on 16 vCPUs (Intel Xeon)."]}}